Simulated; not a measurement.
{"formula": "ZnZrNb2O8", "space_group": "P2", "property": "Seebeck coefficient against doping and temperature", "of": {"carriers": "holes"}, "method": {"name": "Boltzmann equation at a constant relaxation time, on HSE06's bands with spin–orbit coupling, as our own script fitted them to its levels and r²SCAN's", "program": "The DFT code and BoltzTraP2 26.3.1", "known_error": "In our only tests with gaps over 1 eV in r²SCAN, on three oxides and TiCoSb, whose gaps reach 2.2 eV, it fell short of all 14 measured coefficients, typically by a third."}, "notes": ["BoltzTraP2 interpolated the bands from 314 k-points that symmetry leaves distinct, and misses further points near the edges by about 1 meV.", "Each mass is that of one parabolic band with as many holes and the same conductivity or Seebeck coefficient.", "The values without an axis are for grains of all orientations side by side. In so low a symmetry the axes are the conductivity's principal ones, which are found anew at each doping and temperature.", "While one sign of carrier conducts, the coefficient depends on how the relaxation time changes with energy, and not on its length. The second set of values has scattering in proportion to the density of states, which in doped crystals missed measurements by more, nearly always falling short, and sometimes had the wrong sign.", "Doping only moves the Fermi level in the static crystal's bands, which is crude at 10²¹ per cm³. Phonon drag and polarons are left out, and whether the crystal can be so doped or so heated isn't calculated.", "The remaining notes are on the crystal's structure and ground state.", "In a wide-gap oxide of Ti, V, Nb, Ta, Mo or W, the gap in r²SCAN is typically 0 to 15% below the measured edge of absorption, by our tests."], "caution": "Some of these results are doubtful; see the notes after them.", "structure": {"cell": {"a": 4.822, "b": 5.733, "c": 5.06, "beta": 91.12}, "sites": [["Zn", "1a", 0, 0, 0], ["Zr", "1b", 0, 0.3766, 0.5], ["Nb", "1c", 0.5, 0.5244, 0], ["Nb", "1d", 0.5, 0.8899, 0.5], ["O", "2e", 0.233, 0.0843, 0.3406], ["O", "2e", 0.2424, 0.3191, 0.838], ["O", "2e", 0.2771, 0.5901, 0.3168], ["O", "2e", 0.285, 0.8039, 0.8114]], "relaxed_in": "r²SCAN", "starting_structure": "a calculated one from the Materials Project"}, "values": {"net_doping_per_cm3": [1e+18, 1e+19, 1e+20, 1e+21], "seebeck_coefficient_microvolt_per_K": {"300 K": [712, 514, 317, 138], "600 K": [789, 591, 393, 198], "900 K": [827, 629, 431, 234]}, "seebeck_coefficient_with_scattering_by_density_of_states_microvolt_per_K": {"300 K": [650, 452, 258, 88], "600 K": [742, 543, 346, 158], "900 K": [790, 592, 394, 200]}, "seebeck_coefficient_by_axis_microvolt_per_K": {"best conducting": {"300 K": [720, 522, 325, 143], "600 K": [788, 590, 391, 195], "900 K": [818, 620, 421, 222]}, "second": {"300 K": [701, 503, 306, 127], "600 K": [778, 580, 382, 188], "900 K": [816, 618, 420, 223]}, "third": {"300 K": [716, 518, 324, 162], "600 K": [837, 639, 442, 253], "900 K": [894, 696, 498, 303]}}, "conductivity_over_relaxation_time_1e18_per_ohm_m_s": {"300 K": [0.0085, 0.085, 0.84, 7.5], "600 K": [0.0064, 0.064, 0.63, 5.8], "900 K": [0.005, 0.05, 0.49, 4.7]}, "conductivity_over_relaxation_time_by_axis_1e18_per_ohm_m_s": {"best conducting": {"300 K": [0.013, 0.13, 1.3, 12], "600 K": [0.01, 0.1, 1.0, 9.3], "900 K": [0.0077, 0.077, 0.76, 7.1]}, "second": {"300 K": [0.011, 0.1, 1.0, 8.6], "600 K": [0.0072, 0.072, 0.71, 6.4], "900 K": [0.0054, 0.053, 0.53, 4.9]}, "third": {"300 K": [0.002, 0.02, 0.2, 1.8], "600 K": [0.0019, 0.019, 0.19, 1.9], "900 K": [0.0019, 0.019, 0.19, 1.9]}}, "fermi_level_below_the_valence_band_top_eV": {"300 K": [-0.15, -0.09, -0.03, 0.05], "600 K": [-0.36, -0.24, -0.12, 0.01], "900 K": [-0.6, -0.42, -0.24, -0.05]}, "conductivity_mass_in_electron_masses": {"300 K": [3.3, 3.3, 3.4, 3.8], "600 K": [4.4, 4.4, 4.5, 4.8], "900 K": [5.7, 5.7, 5.7, 6.0]}, "seebeck_mass_in_electron_masses": {"300 K": [5.4, 5.4, 5.4, 5.5], "600 K": [4.9, 4.9, 4.9, 4.7], "900 K": [4.4, 4.4, 4.4, 4.3]}, "highest_power_factor_over_relaxation_time_1e10_W_per_m_K2_s": {"300 K": 14, "600 K": 23, "900 K": 25}, "doping_at_that_power_factor_per_cm3": {"300 K": 8e+20, "600 K": 1e+21, "900 K": 1e+21}, "seebeck_coefficient_at_that_power_factor_microvolt_per_K": {"300 K": 157, "600 K": 198, "900 K": 234}, "gap_of_these_bands_eV": 4.86}, "ground_state": {"method": "r²SCAN", "program": "dft", "energy_above_hull_meV_per_atom": 17, "magnetic_order": "none"}, "notes_on_the_results": {"notes": ["The bands are r²SCAN's, corrected by a fit to HSE06's own levels at 45 k-points. Near the edges the fit misses a point that is left out of it by about 4 meV, on average.", "The bands have a gap of 4.86 eV, against a gap of 3.76 eV in r²SCAN with spin–orbit coupling.", "Within 0.3 eV of their top, the valence bands have maxima at a point near k = (0.29, 0, −0.33) (2 valleys) and at a point near k = (0.31, 0, −0.1) (2 valleys, 0.27 eV lower). Here k is in the reciprocal axes of the conventional cell. Valleys with a barrier of under 15 meV between them count as one.", "The highest power factor is sought among the dopings of 10¹⁷ to 10²¹ per cm³ that give the coefficient the carriers' own sign, and leave the Fermi level within 0.5 eV of the gap. At 600 and 900 K it is still rising at one of those limits."]}, "run_times": {"this_property": ["r²SCAN+SOC single point with band energies, 6 runs (12 atoms, 72 k-points): from 7 s (bands at 12 k-points) to 54 s (bands at 100 k-points) on 16 vCPUs, summing to 2.5 min.", "Gaussian-process model of a hybrid's correction to the bands, 3 runs: 4 to 5 s each on 4 vCPUs (Intel Xeon), summing to 13 s.", "HSE06+SOC single point with band energies, 2 runs (12 atoms, 36 k-points, light settings): 79 s (bands at 13 k-points) and 81 s (bands at 18 k-points) on 16 vCPUs.", "BoltzTraP2, band interpolation and Boltzmann transport (12 atoms, 26 bands, 314 irreducible k-points): 11 s on 4 vCPUs (Intel Xeon).", "BoltzTraP2, band interpolation and search for valleys (12 atoms, 26 bands, 314 irreducible k-points): 3 s on 4 vCPUs (Intel Xeon).", "Together these used 85 vCPU-minutes."]}}